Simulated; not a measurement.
{"material": "amorphous SiO₂/largely crystalline HfO₂ with an oxide layer of 75% Sc and 25% Ta", "family": "dipole layers between amorphous silica and largely crystalline hafnia", "design": {"dopant": "Ta", "codopant": "Sc", "share": 75}, "added_cations_1e14_per_cm2": {"Sc": 5.44, "Ta": 1.81}, "method": "Learned potentials made this structure. NEP89 quenched the two films, and PET-MAD relaxed them, and then, with every mass set to 25 u, melted the middle of the stack at 5000 K, held it at 3200 K for 4.5 ps, cooled it to 1400 K in 9 ps and then to 100 K, and relaxed it. r²SCAN at 500 eV (PAW, Γ point, dipole correction) then relaxed it for up to 12 steps, towards 0.12 eV/Å. Atoms tagged 0 stayed where the potentials put them, and those tagged 2 moved as one body. The undoped stacks' and crystalline oxides' values were calculated beforehand in the DFT code, with the same PAW files. A threshold shift is the vacuum step of a blank, which is the same stack with a layer of HfO₂, less this stack's.", "check_against_measurements": "This method missed its check: for six elements, differences between mean shifts were 0.32 V off, where 0.25 was allowed and predicting no change gives 0.44. That supports a large change's direction, and not its size. The other quantities are unchecked. Measured with Sc alone, in other stacks: −0.05 V for a whole film of its oxide, with fixed charge taken out (Adachi et al., ECS Transactions 11(4), 157, 2007).", "limits": "There is no silicon channel, gate metal or fixed charge, and the layer was put at the interface by hand. The potentials have no explicit long-range electrostatics. PET-MAD's energies favour large dipoles more than r²SCAN's do, so it probably exaggerates differences between layers. The slab's free faces can set its gap. The melt's height is fixed by an assumed volume for each oxide, which the added thickness mostly repeats.", "note": "This is one small glass. Its step scatters from glass to glass by 0.6 to 1.2 V, depending on the layer, so only the mean of many is a prediction. A state's shares are as the DFT code divides it among the atoms, and another division would give other shares.", "zero_of_the_shifts": "The blank only adds HfO₂ to HfO₂, which should shift nothing, yet its vacuum step lies 0.26 ± 0.05 V from that of the stack with no layer, for an unknown cause. So the zero of these shifts is unsure by about that much, and those from the blank were mostly more negative than the measured ones. This layer's mean shift is negative from the blank and positive from the stack with no layer, so the calculation doesn't show which way it moves a threshold.", "threshold_shift_of_all_cells_V": {"mean": -0.131, "standard_error": 0.081, "cells": 126, "mean_from_the_stack_with_no_layer": 0.129}, "r2SCAN": {"vacuum_step_hafnia_less_silica_eV": -2.3, "slab_gap_eV": 3.638, "highest_filled_state_shares": {"Si": 0.02, "O": 0.96, "Hf": 0.01, "Ta": 0.01, "Sc": 0.01}, "lowest_empty_state_shares": {"Si": 0.0, "O": 0.39, "Hf": 0.61, "Ta": 0.0, "Sc": 0.0}, "threshold_shift_V": 0.82, "largest_force_left_eV_per_angstrom": 0.217, "dopants": {"Sc": {"effective_coordination_number": 4.8, "oxygen_bond_angstrom": 2.045, "share_of_its_oxygens_on_Si": 0.35, "share_of_its_oxygens_on_Hf": 0.73}, "Ta": {"effective_coordination_number": 4.95, "oxygen_bond_angstrom": 1.933, "share_of_its_oxygens_on_Si": 0.55, "share_of_its_oxygens_on_Hf": 0.36}}, "Si_O_Si_bridges": 39, "oxygens_on_one_Si": 18, "O_O_bonds": 0}, "structure_from_the_learned_potentials": {"cell_angstrom": [10.5, 10.5, 29.0], "elements": "Si O Si O O O O O O Si O O Si O O O Si O O O Si O O O Si O O O O O Si O Si Si Si Si Si Si O O O O O Si Si O O O Si O O Si O Si Si O O Si O Si O O O O Si O O O O O Si O O Hf O O O O O O O O Hf Hf O Hf O O Hf O O O O O O O O O Hf Hf Hf Hf Hf Hf Hf O Hf O O O O O Hf Hf Hf Hf O O O Hf O O O Hf O O O Hf O O O O O Hf Hf O O O O Hf O Hf O O Ta O O Sc O O Sc Sc O O O O O O Sc Sc O O O Sc Ta O", "tags": "0010100110000100011111110000010100001110001101101101011001100100011011102112212211121121212121122212121112211112112122112222112222121221121212211111111111111111111111", "positions_angstrom": [[4.132, 8.754, 5.984], [2.688, 8.373, 5.282], [0.328, 10.118, 12.241], [7.721, 10.191, 6.345], [7.782, 8.532, 12.418], [3.812, 10.216, 6.592], [1.936, 1.716, 6.102], [5.119, 4.622, 10.69], [3.682, 10.318, 10.436], [5.612, 3.394, 6.696], [0.353, 2.418, 8.192], [10.269, 0.332, 6.698], [8.254, 7.881, 8.52], [9.63, 3.054, 10.328], [8.756, 3.938, 7.954], [3.432, 5.638, 8.402], [9.342, 2.672, 8.786], [3.267, 2.213, 13.309], [1.886, 7.05, 12.667], [4.701, 2.124, 10.301], [4.297, 8.853, 10.789], [7.064, 2.851, 10.555], [1.756, 0.369, 12.756], [1.332, 6.584, 10.116], [0.407, 1.832, 6.654], [3.043, 1.366, 8.372], [9.001, 9.326, 8.502], [4.945, 4.82, 6.273], [0.233, 7.231, 5.604], [0.772, 8.956, 11.207], [9.237, 6.753, 6.042], [3.58, 7.785, 9.847], [8.638, 3.799, 6.328], [2.546, 6.866, 9.027], [3.883, 5.871, 6.847], [1.753, 7.31, 6.13], [0.782, 7.325, 11.493], [4.187, 8.702, 16.002], [2.212, 1.978, 10.767], [9.83, 2.774, 5.827], [2.514, 5.866, 5.952], [5.71, 3.415, 8.3], [0.698, 2.918, 12.588], [10.448, 2.652, 16.308], [7.04, 8.724, 6.126], [6.314, 6.523, 11.944], [7.314, 2.111, 15.086], [8.46, 1.379, 8.308], [5.7, 3.325, 9.895], [10.006, 0.837, 11.545], [4.424, 7.41, 6.872], [7.01, 7.807, 11.241], [5.634, 8.903, 5.322], [5.412, 5.222, 12.18], [9.82, 2.446, 11.804], [9.16, 6.843, 7.665], [8.917, 5.226, 5.614], [3.402, 1.305, 9.911], [7.964, 7.347, 9.995], [3.354, 1.25, 6.803], [6.888, 8.104, 7.648], [9.913, 6.96, 12.226], [7.098, 3.296, 6.031], [4.581, 2.198, 6.292], [8.854, 0.055, 7.458], [4.442, 9.954, 15.033], [5.755, 0.665, 12.747], [1.863, 7.658, 7.749], [3.796, 5.01, 15.467], [5.886, 8.762, 10.542], [1.977, 1.977, 12.358], [8.114, 7.74, 5.379], [9.406, 1.31, 23.664], [6.343, 2.358, 16.856], [5.55, 8.848, 19.554], [6.597, 1.307, 23.714], [9.407, 4.812, 23.661], [3.063, 8.239, 20.106], [1.667, 3.058, 21.902], [4.163, 8.308, 23.665], [8.627, 9.218, 19.193], [8.859, 6.109, 17.675], [5.124, 5.817, 16.705], [0.202, 10.056, 23.29], [2.983, 7.797, 15.294], [4.308, 2.862, 19.593], [4.158, 1.314, 23.66], [10.467, 7.634, 15.125], [8.035, 1.309, 22.191], [0.369, 7.931, 19.982], [4.198, 6.557, 21.705], [2.909, 3.104, 18.149], [9.413, 8.31, 23.664], [7.06, 0.418, 17.216], [6.673, 4.533, 16.202], [4.154, 4.812, 23.665], [6.596, 4.808, 23.715], [4.192, 3.065, 21.705], [9.387, 2.922, 19.547], [5.452, 6.558, 23.29], [4.057, 0.042, 13.264], [2.786, 4.81, 22.189], [6.96, 10.331, 19.119], [10.16, 5.951, 15.979], [4.538, 6.918, 19.65], [6.918, 3.059, 21.901], [0.204, 6.559, 23.286], [4.576, 2.154, 16.08], [5.251, 1.075, 19.117], [8.008, 1.326, 20.11], [0.153, 1.384, 19.699], [9.444, 3.057, 21.707], [2.023, 4.861, 18.53], [9.942, 6.314, 19.416], [8.034, 4.809, 22.19], [3.705, 9.968, 19.308], [9.446, 10.057, 21.706], [1.348, 4.809, 23.712], [8.376, 4.829, 20.049], [10.437, 9.796, 19.779], [1.347, 1.308, 23.718], [6.604, 8.31, 23.716], [6.921, 10.058, 21.898], [5.447, 3.059, 23.288], [4.013, 8.774, 12.377], [6.069, 6.332, 18.533], [6.922, 6.56, 21.904], [5.454, 10.057, 23.289], [1.671, 10.059, 21.902], [4.197, 10.055, 21.707], [0.245, 3.231, 17.864], [9.447, 6.56, 21.704], [3.368, 4.845, 20.1], [2.79, 8.31, 22.19], [2.783, 1.309, 22.191], [2.914, 1.324, 20.031], [3.549, 6.221, 18.007], [1.673, 6.56, 21.896], [0.528, 4.712, 19.894], [0.198, 3.057, 23.291], [0.799, 6.191, 17.722], [8.039, 8.309, 22.192], [1.354, 8.307, 23.713], [1.623, 10.097, 18.612], [2.71, 6.318, 14.16], [1.5, 2.327, 15.931], [3.89, 9.322, 17.449], [7.406, 4.867, 18.259], [5.562, 3.736, 18.349], [8.085, 2.984, 18.037], [1.557, 1.542, 18.275], [6.748, 2.274, 12.396], [10.031, 9.625, 13.518], [8.652, 2.793, 12.856], [1.345, 5.279, 14.864], [9.792, 1.19, 16.408], [9.663, 3.853, 15.557], [5.39, 7.608, 16.026], [3.184, 3.084, 15.221], [7.869, 4.128, 14.507], [8.005, 8.932, 15.075], [4.039, 5.582, 12.954], [6.228, 4.135, 13.115], [8.256, 0.295, 15.54], [8.997, 7.914, 13.857], [8.534, 6.066, 14.556]]}, "structure_after_r2SCAN": {"cell_angstrom": [10.5, 10.5, 29.0], "elements": "Si O Si O O O O O O Si O O Si O O O Si O O O Si O O O Si O O O O O Si O Si Si Si Si Si Si O O O O O Si Si O O O Si O O Si O Si Si O O Si O Si O O O O Si O O O O O Si O O Hf O O O O O O O O Hf Hf O Hf O O Hf O O O O O O O O O Hf Hf Hf Hf Hf Hf Hf O Hf O O O O O Hf Hf Hf Hf O O O Hf O O O Hf O O O Hf O O O O O Hf Hf O O O O Hf O Hf O O Ta O O Sc O O Sc Sc O O O O O O Sc Sc O O O Sc Ta O", "tags": "0010100110000100011111110000010100001110001101101101011001100100011011102112212211121121212121122212121112211112112122112222112222121221121212211111111111111111111111", "positions_angstrom": [[4.132, 8.754, 5.984], [2.688, 8.373, 5.282], [0.398, 9.968, 12.428], [7.721, 10.191, 6.345], [7.861, 8.241, 12.553], [3.812, 10.216, 6.592], [1.936, 1.716, 6.102], [5.104, 4.345, 10.774], [3.858, 10.059, 10.058], [5.612, 3.394, 6.696], [0.353, 2.418, 8.192], [10.269, 0.332, 6.698], [8.254, 7.881, 8.52], [9.737, 2.935, 10.336], [8.756, 3.938, 7.954], [3.432, 5.638, 8.402], [9.342, 2.672, 8.786], [3.418, 2.04, 13.36], [2.03, 6.714, 12.647], [4.91, 1.849, 10.216], [4.348, 8.727, 10.805], [7.196, 2.791, 10.443], [1.795, 0.23, 12.98], [1.316, 6.538, 10.082], [0.407, 1.832, 6.654], [3.043, 1.366, 8.372], [9.001, 9.326, 8.502], [4.945, 4.82, 6.273], [0.233, 7.231, 5.604], [0.891, 8.788, 11.451], [9.237, 6.753, 6.042], [3.613, 7.585, 9.974], [8.638, 3.799, 6.328], [2.546, 6.866, 9.027], [3.883, 5.871, 6.847], [1.753, 7.31, 6.13], [0.896, 7.142, 11.543], [4.517, 8.269, 15.921], [2.434, 1.65, 10.868], [9.83, 2.774, 5.827], [2.514, 5.866, 5.952], [5.71, 3.415, 8.3], [0.859, 2.767, 12.537], [10.688, 2.209, 16.281], [7.04, 8.724, 6.126], [6.589, 6.161, 11.868], [7.653, 1.655, 15.009], [8.46, 1.379, 8.308], [5.764, 3.173, 9.859], [10.14, 0.648, 11.589], [4.424, 7.41, 6.872], [7.125, 7.58, 11.302], [5.634, 8.903, 5.322], [5.613, 4.941, 12.196], [9.992, 2.272, 11.766], [9.16, 6.843, 7.665], [8.917, 5.226, 5.614], [3.553, 1.096, 9.849], [8.067, 7.322, 10.003], [3.354, 1.25, 6.803], [6.888, 8.104, 7.648], [10.021, 6.736, 12.244], [7.098, 3.296, 6.031], [4.581, 2.198, 6.292], [8.854, 0.055, 7.458], [4.871, 9.525, 15.012], [5.85, 0.486, 12.708], [1.863, 7.658, 7.749], [4.001, 4.651, 15.457], [5.937, 8.512, 10.716], [2.118, 1.77, 12.432], [8.114, 7.74, 5.379], [9.753, 0.761, 23.565], [6.634, 1.802, 16.742], [5.866, 8.29, 19.451], [6.944, 0.758, 23.615], [9.754, 4.263, 23.562], [3.386, 7.705, 20.021], [2.014, 2.51, 21.803], [4.51, 7.759, 23.566], [8.896, 8.613, 19.179], [9.163, 5.62, 17.61], [5.422, 5.366, 16.622], [0.548, 9.508, 23.192], [3.223, 7.48, 15.242], [4.6, 2.332, 19.485], [4.504, 0.766, 23.561], [10.697, 7.235, 15.032], [8.382, 0.76, 22.092], [0.711, 7.424, 19.919], [4.545, 6.009, 21.606], [3.216, 2.599, 17.988], [9.76, 7.761, 23.566], [7.382, -0.085, 17.118], [6.921, 4.043, 16.144], [4.501, 4.263, 23.566], [6.943, 4.259, 23.616], [4.539, 2.516, 21.606], [9.648, 2.348, 19.442], [5.798, 6.01, 23.192], [4.235, -0.066, 13.457], [3.133, 4.261, 22.09], [7.255, 9.778, 18.979], [10.435, 5.528, 15.914], [4.88, 6.407, 19.574], [7.264, 2.51, 21.802], [0.551, 6.01, 23.187], [4.876, 1.675, 15.871], [5.546, 0.509, 19.062], [8.33, 0.76, 20.0], [0.458, 0.844, 19.597], [9.79, 2.509, 21.608], [2.343, 4.372, 18.436], [10.272, 5.809, 19.344], [8.381, 4.26, 22.092], [4.001, 9.445, 19.23], [9.793, 9.508, 21.608], [1.695, 4.26, 23.613], [8.723, 4.274, 19.947], [10.716, 9.259, 19.666], [1.694, 0.759, 23.619], [6.95, 7.761, 23.617], [7.268, 9.509, 21.8], [5.794, 2.51, 23.19], [3.93, 8.844, 12.362], [6.384, 5.777, 18.45], [7.269, 6.011, 21.805], [5.801, 9.508, 23.19], [2.018, 9.51, 21.804], [4.544, 9.507, 21.609], [0.532, 2.762, 17.834], [9.794, 6.011, 21.606], [3.704, 4.276, 20.0], [3.137, 7.761, 22.092], [3.13, 0.76, 22.092], [3.2, 0.81, 19.925], [3.866, 5.742, 17.953], [2.02, 6.012, 21.798], [0.931, 4.286, 19.848], [0.544, 2.509, 23.192], [1.109, 5.695, 17.624], [8.386, 7.76, 22.093], [1.701, 7.758, 23.615], [1.921, 9.575, 18.505], [2.886, 6.002, 14.13], [1.723, 1.875, 15.855], [4.225, 8.838, 17.386], [7.725, 4.34, 18.149], [5.901, 3.14, 18.289], [8.384, 2.452, 17.92], [1.839, 1.014, 18.16], [6.907, 2.023, 12.216], [9.983, 9.509, 13.669], [8.786, 2.569, 12.785], [1.588, 4.856, 14.832], [10.063, 0.734, 16.4], [9.907, 3.427, 15.547], [5.672, 7.132, 15.919], [3.408, 2.754, 15.315], [8.097, 3.681, 14.472], [8.21, 8.445, 15.236], [4.323, 5.442, 13.024], [6.399, 3.808, 13.095], [8.66, -0.169, 15.316], [9.102, 7.484, 13.911], [8.727, 5.658, 14.545]]}, "run_times": ["melt and quench of 2 cells with the learned potential PET-MAD, 64 runs (166 atoms): 2,144 to 5,477 s each on 4 vCPUs (AMD EPYC, Intel Xeon).", "r²SCAN relaxation, 127 runs (166 atoms): 121 to 1,001 s each on 16 vCPUs (AMD EPYC, Intel Xeon).", "HSE06 single point, 4 runs (166 atoms): 422 to 528 s each on 16 vCPUs (AMD EPYC)."]}